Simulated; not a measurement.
{"formula": "CaZnGa", "space_group": "P6_3/mmc", "property": "plasma frequency and Fermi velocity", "method": {"name": "r²SCAN", "program": "The DFT code and BoltzTraP2 26.3.1", "known_error": "In our tests on 28 metals, its plasma frequencies missed the measured ones by 13% in the median and were mostly too high, most of all in the magnets Fe and FeSn, at 1.7 and 2.6 times the measured."}, "notes": ["BoltzTraP2 interpolated the bands from 8834 irreducible k-points. The sums over the Fermi surface are at 300 K, without spin–orbit coupling. The plasma frequency is Drude's, unscreened. All electrons are taken to have one mean free path λ, which isn't calculated. Correlations that make electrons heavier are left out."], "caution": "The crystal's structure or ground state is in some doubt; see the notes after the results.", "structure": {"cell": {"a": 4.464, "c": 14.681}, "sites": [["Ca", "2a", 0, 0, 0], ["Ca", "2b", 0, 0, 0.25], ["Zn", "4f", "1/3", "2/3", 0.1233], ["Ga", "4f", "1/3", "2/3", 0.6301]], "relaxed_in": "r²SCAN", "starting_structure": "a calculated one from the Open Quantum Materials Database"}, "values": {"plasma_frequency_eV": 4.6, "rms_fermi_velocity_1e5_m_per_s": 6.13, "resistivity_times_mean_free_path_1e-16_ohm_m2": 16.2, "lowest_plasma_frequency_eV": 3.73, "highest_plasma_frequency_eV": 5.98, "resistivity_times_mean_free_path_along_best_axis_1e-16_ohm_m2": 9.64, "resistivity_times_mean_free_path_along_worst_axis_1e-16_ohm_m2": 24.6}, "ground_state": {"method": "r²SCAN", "program": "dft", "energy_above_hull_meV_per_atom": 18, "magnetic_order": "none"}, "notes_on_the_results": {"notes": ["The plasma frequency is 3.73 eV in the ab plane and 5.98 along c, with a root mean square of 4.60. On their own k-mesh, these sums have 0.46 states per eV and atom at the Fermi level.", "The resistivity times λ is 24.6 × 10⁻¹⁶ Ω m² in the ab plane and 9.64 along c, with a harmonic mean of 16.2.", "The remaining notes are on the crystal's structure and ground state.", "The crystal lies 18 meV per atom above another structure of this formula, one from our own calculations in space group Imm2."]}, "run_times": {"this_property": ["r²SCAN single point with band energies (12 atoms, 243 k-points, bands at 48 k-points): 57 s on 4 vCPUs (Intel Xeon).", "r²SCAN single point with band energies, 22 runs (12 atoms, 243 k-points): from 11 s to 69 s (both of those: bands at 320 k-points) on 16 vCPUs, summing to 14 min.", "BoltzTraP2, band interpolation and Boltzmann transport, 5 runs (12 atoms, 11 bands): from 9 s (48 irreducible k-points) to 19 s (1,127 irreducible k-points) on 4 vCPUs (Intel Xeon), summing to 57 s.", "BoltzTraP2, band interpolation and Boltzmann transport, 2 runs (12 atoms, 11 bands): 73 s (3,200 irreducible k-points) and 11 min (8,834 irreducible k-points) on 32 vCPUs (AMD EPYC).", "Together these used 10 vCPU-hours."]}}